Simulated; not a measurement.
{"formula": "SrNi2P4", "space_group": "Fddd", "property": "phonon-limited electrical resistivity", "method": {"name": "Harmonic phonons and their coupling to the electrons by linear response in r²SCAN, without spin–orbit coupling, and then the Boltzmann equation, whose result our own script scales to the converged plasma energy", "program": "dft", "known_error": "In our tests it gave 0.35 to 1.6 times the measured resistivities of 37 compounds, and typically 0.85 times."}, "notes": ["The mesh of phonons stands for a supercell 12 Å wide. The electrons' smearing of 0.4 eV, with which the phonons were calculated, can hide a weak charge-density wave. For the sums over the Fermi surface, the phonons and their coupling were interpolated onto a much denser mesh.", "The resistivity that is given without an axis is the inverse of the conductivity's mean over directions, the mean free path is a mean too, and the plasma energy a root mean square.", "In our tests on 20 superconductors, λ in r²SCAN was typically 1.5 times the value inferred from experiment."], "caution": "Some of these results are doubtful; see the notes after them.", "values": {"resistivity_300K_microohm_cm": 42, "resistivity_by_axis_300K_microohm_cm": {"a": 45, "b": 34, "c": 50}, "resistivity_rise_300K_percent_per_K": 0.39, "resistivity_77K_microohm_cm": 5.6, "resistivity_of_8nm_wire_along_best_of_three_axes_300K_microohm_cm": 55, "current_weighted_mean_free_path_300K_nm": 6.6, "drude_lifetime_300K_fs": 14, "electronic_thermal_conductivity_by_wiedemann_franz_300K_W_per_m_K": 17, "plasma_energy_eV": 2.9, "plasma_energy_by_axis_eV": {"a": 2.8, "b": 3.4, "c": 2.5}, "root_mean_square_fermi_speed_1e6_m_per_s": 0.4, "states_of_both_spins_at_fermi_level_per_eV_per_atom": 0.34, "electron_phonon_coupling_lambda": 0.31, "transport_electron_phonon_coupling": 0.34, "phonon_energy_below_which_half_of_the_transport_coupling_lies_meV": 18, "phonon_energy_below_which_half_of_the_resistivity_at_77K_lies_meV": 14}, "structure": {"origin_choice": 2, "cell": {"a": 5.188, "b": 9.526, "c": 18.895}, "sites": [["Sr", "8a", 0.125, 0.125, 0.125], ["Ni", "16g", 0.125, 0.125, 0.505], ["P", "32h", 0.0646, 0.3176, 0.5681]], "relaxed_in": "r²SCAN", "starting_structure": "a calculated one from the Materials Project"}, "ground_state": {"method": "r²SCAN", "program": "dft", "energy_above_hull_meV_per_atom": 0, "magnetic_order": "none"}, "notes_on_the_results": {"notes": ["In μΩ cm, the resistivity is 1207 times the transport coupling, λ_tr, over the square of the plasma energy in eV, times 0.92 for how fully 300 K excites the phonons, and times 0.94 for the rest: the current favours the states that scatter least, and the bands change within kT of the Fermi level. The rise with temperature and the value at 77 K are by Ziman's formula, which at 77 K lay 10 to 80% above the full Boltzmann equation in our tests.", "The wire is a square one along b, the best of three directions at right angles, whose walls scatter every electron diffusely. Wires in other directions may differ: in our two tests on cubic metals, they gave up to 7% more in NiAl, and about twice as much in ReO₃.", "The mean free path isn't scaled to the converged plasma energy, and its convergence with the mesh for the Fermi surface wasn't checked. With an eighth of the points on the mesh for the Fermi surface, the resistivity comes out within 1%, and the wire's differs by 1%. The full mesh's density of states is within 3% of the converged one. The phonons' own mesh wasn't refined. The phonons were calculated directly at none of the wavevectors that would double the primitive cell, so an instability there could be missed."]}, "run_times": {"this_property": ["r²SCAN single point (14 atoms, 48 k-points): 10 s on 4 vCPUs (AMD EPYC).", "r²SCAN single point (14 atoms, 384 k-points): 10 s on 16 vCPUs (AMD EPYC).", "r²SCAN relaxation (14 atoms, 160 k-points, 3 steps): 10 s on 16 vCPUs (AMD EPYC).", "r²SCAN DFPT electron–phonon coupling with its ground state, Boltzmann resistivity and Eliashberg equations (14 atoms, 243 k-points, 9-point q-mesh, 4,608-point fine k- and q-mesh): 1.9 h on 60 vCPUs (Intel Xeon).", "Together these used 116 vCPU-hours."]}}